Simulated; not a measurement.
{"molecule": "RuCp(CO)2", "what": "How dicarbonyl(cyclopentadienyl)ruthenium ionises, takes up an electron and breaks into ions, in the gas", "formula": "C7H5O2Ru", "ligands": {"Cp": "cyclopentadienyl", "CO": "carbonyl"}, "about": "Each species is calculated as one molecule in vacuum, in its lowest form found. Molecules are chosen to fill series, and some have never been made.", "series": ["The ions of MCp(CO)2, in the gas", "The ions of Ru(CO)2X, in the gas", "The ions of RuCp(CO)ₙ, in the gas", "Ions by the loss of Cp from MCp(CO)2, in the gas", "Ions by the loss of X from Ru(CO)2X, in the gas", "Ions by the loss of Cp from RuCp(CO)ₙ, in the gas", "Ions by the loss of CO from MCp(CO)2, in the gas", "Ions by the loss of CO from Ru(CO)2X, in the gas"], "method": {"program": "PySCF 2.15.1, with density fitting. Our own code converges most of its orbitals, by direct minimisation, moves the atoms, and does some of its sums in a faster order.", "structures": "Relaxed in ωB97X-D3(BJ) and def2-TZVP (def2-SVP on C and H past 12 atoms), with core potentials beyond Kr, and with diffuse s and p functions for an anion. Differences of its forces gave the harmonic vibrations. Hirshfeld's charges and spins rest on spherical, spin-restricted Hartree–Fock atoms in their ground configurations, with fractional fillings.", "search": "A neutral's shapes, conformers and spins were searched with the learned potential OrbMol-v2, and then with DFT. Each ion was relaxed in its likely spins, first in def2-SVP, from the neutral's structure, from forms that the potential proposed and, with up to 8 atoms, from stretched and bent ones. It's the lowest form that any start reached, even if its bonds changed. Other isomers weren't searched for, and may lie lower.", "energies": "Differences of single points on those structures, with all electrons and scalar relativity (X2C), in x2c-TZVPPall with diffuse s, p and d functions (on H, x2c-TZVPall with a diffuse s). Each electronic state is the lowest found in ωB97X-D3(BJ), and the other methods start from it. Open shells are unrestricted, and so is a singlet where that was found to lower it. The main method is ωB97M-V, whose VV10 term is added after convergence, and B2GP-PLYP is a double hybrid. Each species has the spin that is lowest in ωB97M-V, unless all three other functionals put another lower. PBE0, and r²SCAN more so, tend to spread a hole or an extra electron too widely, which makes such ions too stable. An anion counts only if it holds its electron, in ωB97M-V and at its own structure, since the energy of one that doesn't depends on the basis.", "shared_terms": "Every method's value includes the same spin–orbit shift, from two-component X2C with Boettger's screening, in a split-valence basis, with 30% exact and 70% non-collinear Slater exchange, whose spin part is scaled where a transition metal's spin would otherwise change. In tests that scaling itself lowered a state by up to 0.14 eV (2% of an ionisation energy), and which states had it isn't recorded. The shift can also miss much of a degenerate level's lowering, which matters most in small radicals of heavy metals. Adiabatic values and thresholds are for 0 K, with the same unscaled zero-point energies. Vertical ones have none. An affinity is positive where the anion lies below the neutral.", "neutrals_whose_search_was_refined_in_PBE0-D3(BJ)_in_dft": ["RuCp(CO)2", "Ru(CO)2", "Cp", "RuCp(CO)", "CO"]}, "checks_against_measurements": ["On 24 measured vertical ionisation energies of transition metals' compounds (d⁰ and d¹⁰ halides and oxides, metallocenes and two carbonyls), ωB97M-V is off by a mean of 0.22 eV (2.3%), which passes the limit of 5% that was set beforehand, as do its trends. It had no case like this one, so this counts as unchecked.", "On 23 measured adiabatic ionisation energies of transition metals' compounds (small oxides, carbonyls, Cp compounds and three monofluorides), ωB97M-V is off by a mean of 0.22 eV (2.9%), which passes the limit of 5% that was set beforehand, as do its trends. It had no case like this one, so this counts as unchecked.", "On 36 measured adiabatic electron affinities of transition metals' compounds (mostly oxides and carbonyls, with only two halides), ωB97M-V is off by a mean of 0.20 eV (9.8%), which passes the limit of 12% that was set beforehand, as do its trends. It had no case like this one, so this counts as unchecked.", "On 14 measured vertical detachment energies (two thirds of them of metal halides' closed-shell anions), ωB97M-V is off by a mean of 0.13 eV (2.7%), but that is too few to judge. It gave no value for 1 more. Its mean signed error is -2.0%, and its largest is 0.22 eV. Its differences between related molecules are 17% off, and 5 of the 5 that are clearly not zero have the right sign. The other methods' mean errors are PBE0-D3(BJ) 11.1% on 14, r²SCAN-D4 15.0% on 14, B2GP-PLYP-D3(BJ) 5.4% on 14, CCSD(T) 1.2% on 14.", "On 16 measured thresholds of dissociative ionisation (of halomethanes, three hydrides and three carbonyls), ωB97M-V is off by a mean of 0.25 eV (2.1%), which passes the limit of 3% that was set beforehand, as do its trends. It had no case like this one, so this counts as unchecked.", "Vertical affinities and the other thresholds have no check of their own."], "check_of_the_search": "120 of these molecules, of up to 25 atoms, were drawn at random and calculated again from other starts, with twice the search. Of 63 main-group ones, 59 kept their ionisation energies and adiabatic affinity within 0.05 eV (about 0.5% of an ionisation energy), and in 1 a value changed by over 0.2 eV or only one search found the ion. Of 57 with a transition metal, 54 kept their ionisation energies and adiabatic affinity within 0.05 eV (about 0.5% of an ionisation energy), and in none a value changed by over 0.2 eV or only one search found the ion.", "check_in_a_second_code": "Psi4 1.11 repeated ωB97M-V's single points for 56 small molecules drawn at random, from its own first guess and with no search for the electronic state. Of 99 adiabatic ionisation energies and affinities, 88 agree within 0.02 eV (about 0.2% of an ionisation energy, or 1% of an affinity), and 9 differ by over 0.1 eV. In 8 of those Psi4's total energies are the higher, as they would be if it stopped in a higher state. The median difference is 0.3 meV. ", "doubts": ["Some of these results are doubtful; see the notes after them."], "ionisation": {"vertical_ionisation_energy": {"eV": {"ωB97M-V": 7.17, "PBE0-D3(BJ)": 7.25, "r²SCAN-D4": 7.28, "B2GP-PLYP-D3(BJ)": 7.18}, "agreement": "They agree on its sign, and span 0.11 eV (2% of ωB97M-V's).", "of_which_eV": {"spin–orbit": -0.01}}, "adiabatic_ionisation_energy": {"eV": {"ωB97M-V": 6.78, "PBE0-D3(BJ)": 6.94, "r²SCAN-D4": 7.06, "B2GP-PLYP-D3(BJ)": 6.89}, "agreement": "They agree on its sign, and span 0.28 eV (4% of ωB97M-V's).", "of_which_eV": {"zero-point": 0.03, "spin–orbit": 0.0}}, "the_ion's_relaxation_from_the_neutral's_structure_in_ωB97M-V_eV": -0.42, "the_orbital_that_is_emptied_in_ωB97M-V": {"percent_on": {"Ru 4d": 44, "C 2p": 39, "Ru 5s": 7, "O 2p": 6}, "rms_radius_Å": 1.9, "without_that_electron_it_is_a": "singlet"}}, "attachment": {"vertical_electron_affinity": {"eV": {"ωB97M-V": 1.27, "PBE0-D3(BJ)": 1.28, "r²SCAN-D4": 1.33, "B2GP-PLYP-D3(BJ)": 1.66}, "agreement": "They agree on its sign, and span 0.39 eV (31% of ωB97M-V's).", "of_which_eV": {"spin–orbit": 0.0}}, "adiabatic_electron_affinity": {"eV": {"ωB97M-V": 1.72, "PBE0-D3(BJ)": 1.77, "r²SCAN-D4": 1.86, "B2GP-PLYP-D3(BJ)": 2.15}, "agreement": "They agree on its sign, and span 0.43 eV (25% of ωB97M-V's).", "of_which_eV": {"zero-point": 0.05, "spin–orbit": 0.0}}, "anion's_vertical_detachment_energy": {"eV": {"ωB97M-V": 2.22, "PBE0-D3(BJ)": 2.22, "r²SCAN-D4": 2.29, "B2GP-PLYP-D3(BJ)": 2.62}, "agreement": "They agree on its sign, and span 0.40 eV (18% of ωB97M-V's).", "of_which_eV": {"spin–orbit": -0.02}}, "the_ion's_relaxation_from_the_neutral's_structure_in_ωB97M-V_eV": -0.41, "the_extra_electron's_orbital_in_the_relaxed_anion_in_ωB97M-V": {"percent_on": {"Ru 4d": 78, "Ru 5s": 11, "C 2p": 7}, "rms_radius_Å": 1.4, "without_that_electron_it_is_a": "doublet"}}, "breaking": {"a_threshold_is": "The least energy that an electron has to bring, for two parts at rest in their lowest forms. An ion can appear later than that, since no barrier or rate of breaking is calculated, and attachment happens only at the molecule's resonances, which aren't calculated either. A negative threshold means that the step gives out energy. To break a bond into neutrals or an ion pair, an electron usually has to excite the molecule first, which can take several eV more than the energy given. Only the breaks that are listed were calculated, and another, such as one within a ligand or the loss of H2 or HX, may need less.", "breaks": [{"parts": [{"species": "Ru(CO)2", "name": "dicarbonylruthenium", "spins": {"Ru(CO)2": "singlet", "Ru(CO)2⁺": "doublet", "Ru(CO)2⁻": "doublet"}, "in_ωB97M-V_eV": {"adiabatic ionisation energy": 7.21, "adiabatic electron affinity": 1.18}}, {"species": "Cp", "name": "cyclopentadienyl radical", "spins": {"Cp": "doublet", "Cp⁺": "triplet", "Cp⁻": "singlet"}, "in_ωB97M-V_eV": {"adiabatic ionisation energy": 8.32, "adiabatic electron affinity": 1.78}}], "thresholds": [{"bond dissociation energy at 0 K": "RuCp(CO)2 → Ru(CO)2 + Cp", "eV": {"ωB97M-V": 4.16, "PBE0-D3(BJ)": 4.06, "r²SCAN-D4": 4.03, "B2GP-PLYP-D3(BJ)": 4.16}, "agreement": "They agree on its sign, and span 0.13 eV (3% of ωB97M-V's).", "of_which_eV": {"zero-point": -0.19, "spin–orbit": 0.01}}, {"dissociative ionisation": "e⁻ + RuCp(CO)2 → Ru(CO)2⁺ + Cp + 2 e⁻", "eV": {"ωB97M-V": 11.37, "PBE0-D3(BJ)": 11.51, "r²SCAN-D4": 11.63, "B2GP-PLYP-D3(BJ)": 11.98}, "agreement": "They agree on its sign, and span 0.61 eV (5% of ωB97M-V's).", "of_which_eV": {"zero-point": -0.19, "spin–orbit": 0.0}, "dissociation_energy_of_RuCp(CO)2⁺_into_these_in_ωB97M-V_eV": 4.59}, {"dissociative ionisation": "e⁻ + RuCp(CO)2 → Ru(CO)2 + Cp⁺ + 2 e⁻", "eV": {"ωB97M-V": 12.48, "PBE0-D3(BJ)": 12.31, "r²SCAN-D4": 12.23, "B2GP-PLYP-D3(BJ)": 12.35}, "agreement": "They agree on its sign, and span 0.25 eV (2% of ωB97M-V's).", "of_which_eV": {"zero-point": -0.11, "spin–orbit": 0.01}, "dissociation_energy_of_RuCp(CO)2⁺_into_these_in_ωB97M-V_eV": 5.7}, {"dissociative attachment": "e⁻ + RuCp(CO)2 → Ru(CO)2⁻ + Cp", "eV": {"ωB97M-V": 2.98, "PBE0-D3(BJ)": 2.69, "r²SCAN-D4": 2.53, "B2GP-PLYP-D3(BJ)": 2.79}, "agreement": "They agree on its sign, and span 0.45 eV (15% of ωB97M-V's).", "of_which_eV": {"zero-point": -0.24, "spin–orbit": -0.01}, "dissociation_energy_of_RuCp(CO)2⁻_into_these_in_ωB97M-V_eV": 4.71}, {"dissociative attachment": "e⁻ + RuCp(CO)2 → Ru(CO)2 + Cp⁻", "eV": {"ωB97M-V": 2.38, "PBE0-D3(BJ)": 2.33, "r²SCAN-D4": 2.35, "B2GP-PLYP-D3(BJ)": 2.33}, "agreement": "They agree on its sign, and span 0.05 eV (2% of ωB97M-V's).", "of_which_eV": {"zero-point": -0.19, "spin–orbit": 0.01}, "dissociation_energy_of_RuCp(CO)2⁻_into_these_in_ωB97M-V_eV": 4.1}, {"ion pair": "e⁻ + RuCp(CO)2 → Ru(CO)2⁺ + Cp⁻ + e⁻", "eV": {"ωB97M-V": 9.59, "PBE0-D3(BJ)": 9.78, "r²SCAN-D4": 9.94, "B2GP-PLYP-D3(BJ)": 10.15}, "agreement": "They agree on its sign, and span 0.56 eV (6% of ωB97M-V's).", "of_which_eV": {"zero-point": -0.19, "spin–orbit": 0.0}}]}, {"parts": [{"species": "RuCp(CO)", "name": "carbonyl(cyclopentadienyl)ruthenium", "spins": {"RuCp(CO)": "doublet", "RuCp(CO)⁺": "singlet", "RuCp(CO)⁻": "triplet"}, "in_ωB97M-V_eV": {"adiabatic ionisation energy": 6.39, "adiabatic electron affinity": 1.09}}, {"species": "CO", "name": "carbon monoxide", "spins": {"CO": "singlet", "CO⁺": "doublet"}, "in_ωB97M-V_eV": {"adiabatic ionisation energy": 14.21}, "notes": ["No form of CO⁻ was found that holds its electron and lies less than 1 eV above CO, in ωB97X-D3(BJ) and without zero-point energy."]}], "thresholds": [{"bond dissociation energy at 0 K": "RuCp(CO)2 → RuCp(CO) + CO", "eV": {"ωB97M-V": 2.12, "PBE0-D3(BJ)": 2.44, "r²SCAN-D4": 2.6, "B2GP-PLYP-D3(BJ)": 2.51}, "agreement": "They agree on its sign, and span 0.48 eV (23% of ωB97M-V's).", "of_which_eV": {"zero-point": -0.12, "spin–orbit": -0.01}}, {"dissociative ionisation": "e⁻ + RuCp(CO)2 → RuCp(CO)⁺ + CO + 2 e⁻", "eV": {"ωB97M-V": 8.51, "PBE0-D3(BJ)": 8.94, "r²SCAN-D4": 9.19, "B2GP-PLYP-D3(BJ)": 8.88}, "agreement": "They agree on its sign, and span 0.68 eV (8% of ωB97M-V's).", "of_which_eV": {"zero-point": -0.08, "spin–orbit": -0.01}, "dissociation_energy_of_RuCp(CO)2⁺_into_these_in_ωB97M-V_eV": 1.74}, {"dissociative ionisation": "e⁻ + RuCp(CO)2 → RuCp(CO) + CO⁺ + 2 e⁻", "eV": {"ωB97M-V": 16.34, "PBE0-D3(BJ)": 16.42, "r²SCAN-D4": 16.44, "B2GP-PLYP-D3(BJ)": 16.54}, "agreement": "They agree on its sign, and span 0.20 eV (1% of ωB97M-V's).", "of_which_eV": {"zero-point": -0.12, "spin–orbit": -0.01}, "dissociation_energy_of_RuCp(CO)2⁺_into_these_in_ωB97M-V_eV": 9.56}, {"dissociative attachment": "e⁻ + RuCp(CO)2 → RuCp(CO)⁻ + CO", "eV": {"ωB97M-V": 1.03, "PBE0-D3(BJ)": 1.24, "r²SCAN-D4": 1.27, "B2GP-PLYP-D3(BJ)": 1.12}, "agreement": "They agree on its sign, and span 0.24 eV (23% of ωB97M-V's).", "of_which_eV": {"zero-point": -0.18, "spin–orbit": 0.0}, "dissociation_energy_of_RuCp(CO)2⁻_into_these_in_ωB97M-V_eV": 2.75}, {"ion pair": "e⁻ + RuCp(CO)2 → RuCp(CO)⁻ + CO⁺ + e⁻", "eV": {"ωB97M-V": 15.24, "PBE0-D3(BJ)": 15.21, "r²SCAN-D4": 15.1, "B2GP-PLYP-D3(BJ)": 15.14}, "agreement": "They agree on its sign, and span 0.14 eV (1% of ωB97M-V's).", "of_which_eV": {"zero-point": -0.17, "spin–orbit": 0.0}}]}], "notes": ["In ωB97M-V the lowest dissociative ionisation here is e⁻ + RuCp(CO)2 → RuCp(CO)⁺ + CO + 2 e⁻, at 8.51 eV. It's the lowest in the other methods too.", "In ωB97M-V the lowest dissociative attachment here is e⁻ + RuCp(CO)2 → RuCp(CO)⁻ + CO, at 1.03 eV. It's the lowest in the other methods too."]}, "structures": [{"species": "RuCp(CO)2", "spin": "doublet", "⟨S²⟩_in_ωB97M-V": 0.75, "in_ωB97X-D3(BJ)": {"parts": [{"part": "Ru", "count": 1, "Hirshfeld_charge_e": 0.25, "Hirshfeld_spin": 0.72}, {"part": "Cp", "count": 1, "distances_Å": {"Ru–C": [2.244, 2.244, 2.247, 2.247, 2.279]}, "Hirshfeld_charge_e": -0.05, "Hirshfeld_spin": 0.13}, {"part": "CO", "count": 2, "distances_Å": {"Ru–C": 1.88}, "Hirshfeld_charge_e": -0.1, "Hirshfeld_spin": 0.08}], "angles_degrees": {"C–Ru–C": [92], "C–Ru–Cp": [129, 130]}, "zero_point_energy_eV": 2.784, "atoms_Å": "Ru 0.000 0.000 0.000; C 1.082 -0.657 1.895; C -0.325 -0.793 2.074; C -0.799 -1.771 1.128; C 0.305 -2.199 0.350; C 1.472 -1.488 0.808; H 1.736 0.007 2.460; H -0.926 -0.295 2.834; H -1.827 -2.120 1.031; H 0.279 -2.937 -0.451; H 2.486 -1.616 0.431; C 0.529 0.146 -1.798; O 0.845 0.159 -2.901; C -1.586 0.959 -0.310; O -2.595 1.478 -0.481"}}, {"species": "RuCp(CO)2⁺", "spin": "singlet", "spins_relaxed": ["singlet", "triplet"], "starts_relaxed": {"by the learned potential": 30, "by DFT": 3}, "in_ωB97X-D3(BJ)": {"parts": [{"part": "Ru", "count": 1, "Hirshfeld_charge_e": 0.44}, {"part": "Cp", "count": 1, "distances_Å": {"Ru–C": [2.115, 2.199, 2.202, 2.216, 2.217]}, "Hirshfeld_charge_e": 0.37}, {"part": "CO", "count": 2, "distances_Å": {"Ru–C": 1.944}, "Hirshfeld_charge_e": 0.09}], "angles_degrees": {"C–Ru–C": [93], "C–Ru–Cp": [124]}, "zero_point_energy_eV": 2.81, "atoms_Å": "Ru 0.000 0.000 0.000; C 0.585 -2.104 0.280; C 1.438 -1.307 1.068; C 0.627 -0.598 2.040; C -0.718 -0.966 1.840; C -0.776 -1.842 0.691; H 0.890 -2.761 -0.537; H 2.522 -1.238 0.971; H 0.999 0.090 2.800; H -1.575 -0.610 2.414; H -1.671 -2.324 0.296; C -0.023 -0.228 -1.931; O -0.056 -0.465 -3.035; C -1.554 1.168 -0.029; O -2.507 1.774 0.009"}}, {"species": "RuCp(CO)2⁻", "spin": "singlet", "spins_relaxed": ["singlet", "triplet"], "starts_relaxed": {"by the learned potential": 26, "by DFT": 3}, "in_ωB97X-D3(BJ)": {"parts": [{"part": "Ru", "count": 1, "Hirshfeld_charge_e": 0.12}, {"part": "Cp", "count": 1, "distances_Å": {"Ru–C": [2.268, 2.273, 2.293, 2.302, 2.303]}, "Hirshfeld_charge_e": -0.46}, {"part": "CO", "count": 2, "distances_Å": {"Ru–C": 1.827}, "Hirshfeld_charge_e": -0.33}], "angles_degrees": {"C–Ru–C": [87], "C–Ru–Cp": [136]}, "zero_point_energy_eV": 2.736, "atoms_Å": "Ru 0.000 0.000 0.000; C 0.688 -2.036 0.723; C 1.434 -1.056 1.460; C 0.509 -0.297 2.226; C -0.805 -0.811 1.964; C -0.696 -1.910 1.060; H 1.113 -2.776 0.044; H 2.514 -0.916 1.433; H 0.753 0.532 2.890; H -1.730 -0.439 2.406; H -1.510 -2.537 0.699; C 0.636 0.135 -1.708; O 1.058 0.199 -2.800; C -0.932 1.541 -0.313; O -1.541 2.527 -0.492"}}], "notes_on_the_results": {"doubts": ["ωB97M-V lies 0.36 eV outside the other functionals' range for e⁻ + RuCp(CO)2 → RuCp(CO)⁺ + CO + 2 e⁻ (and over 0.3 eV for 1 more threshold), so the main value is unsure. In smaller compounds of transition metals where it did so, CCSD(T) usually lay towards the others."]}, "run_times": ["ωB97X-D3(BJ) relaxations of a neutral species, with its vibrations, and its single points in four functionals and with spin–orbit coupling, and its ions at that structure, its Hartree–Fock orbitals and its dipole in small fields, in PySCF, 2 runs (13 to 15 atoms): 1,457 to 1,733 s each on 8 vCPUs (AMD EPYC, Intel Xeon).", "search over the ions' shapes, conformers and spins, with the learned potential OrbMol-v2, 4 runs (5 to 15 atoms): 17 to 102 s each on 4 vCPUs (AMD EPYC).", "ωB97X-D3(BJ) relaxations of a cation, with its vibrations, and its single points in four functionals and with spin–orbit coupling, in PySCF, 2 runs (13 to 15 atoms): 1,057 to 1,146 s each on 8 vCPUs (AMD EPYC).", "ωB97X-D3(BJ) relaxations of an anion, with its vibrations, and its single points in four functionals and with spin–orbit coupling, in PySCF, 2 runs (13 to 15 atoms): 1,974 to 2,615 s each on 8 vCPUs (AMD EPYC).", "ωB97X-D3(BJ) relaxations of a neutral species, with its vibrations, and its single points in four functionals and with spin–orbit coupling, and its ions at that structure, its Hartree–Fock orbitals and its dipole in small fields, in PySCF, 3 runs (2 to 10 atoms): 21 to 616 s each on 4 vCPUs (AMD EPYC).", "ωB97X-D3(BJ) relaxations of a cation, with its vibrations, and its single points in four functionals and with spin–orbit coupling, in PySCF, 3 runs (2 to 10 atoms): 26 to 617 s each on 4 vCPUs (AMD EPYC).", "ωB97X-D3(BJ) relaxations of an anion, with its vibrations, and its single points in four functionals and with spin–orbit coupling, in PySCF, 2 runs (5 to 10 atoms): 441 to 1,019 s each on 4 vCPUs (AMD EPYC).", "ωB97X-D3(BJ) relaxations of an anion, in PySCF (2 atoms): 14 s on 4 vCPUs (AMD EPYC)."]}